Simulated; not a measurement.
{"formula": "KEuPS4", "space_group": "Pnma", "property": "Bader charges", "method": {"name": "r²SCAN+rVV10, with Bader's analysis of the density", "program": "our DFT code", "known_error": "In our tests on over 100 crystals, our DFT code's and VASP's mean charges of an element differed by 0.01 e in the median, and by about 0.3 e at most, in perchlorates, where our DFT code's match a calculation with all the electrons."}, "notes": ["A Bader charge is not an oxidation state: in a salt it's usually smaller, and in an alloy it also counts how the atoms share the space.", "Our own script averages the atoms' charges, and gives any maximum of the density on a bond between two like atoms of a non-metal or metalloid to those atoms.", "The remaining notes are on the crystal's structure and ground state.", "r²SCAN can make the volume of a compound of divalent Eu 5% too small.", "r²SCAN puts europium's filled 4f states too high, so the real gap may be much wider than r²SCAN's.", "r²SCAN+rVV10 can choose the wrong magnetic order, or give one to a crystal that really has none."], "caution": "The crystal's structure or ground state is in some doubt; see the notes after the results.", "values": {"mean_charges_e": {"K": 0.85, "Eu": 1.52, "P": 1.58, "S": -0.99}, "mean_basin_volumes_Å3": {"K": 22.0, "Eu": 19.8, "P": 9.8, "S": 30.9}}, "structure": {"cell": {"a": 16.644, "b": 6.581, "c": 6.42}, "sites": [["K", "4c", 0.2115, 0.25, 0.0181], ["Eu", "4c", 0.4782, 0.25, 0.205], ["P", "4c", 0.4022, 0.25, 0.719], ["S", "4c", 0.0232, 0.25, 0.8465], ["S", "4c", 0.3319, 0.25, 0.4606], ["S", "8d", 0.1212, 0.5012, 0.4002]], "relaxed_in": "r²SCAN+rVV10", "starting_structure": "a measured one from the Crystallography Open Database"}, "ground_state": {"method": "r²SCAN+rVV10", "program": "our DFT code", "energy_above_hull_meV_per_atom": 0, "magnetic_order": "ferromagnetic", "kind_of_order_is_decided_in_this_method": false}, "notes_on_the_results": {"notes": ["The remaining notes are on the crystal's structure and ground state.", "The magnetic order is undecided, since the lowest states are too close to rank with confidence."]}, "run_times": {"this_property": ["Our DFT code, r²SCAN+rVV10 single point with Bader charges (28 atoms, 60 k-points, spin-polarised): 63 s on 16 vCPUs (AMD EPYC)."]}}